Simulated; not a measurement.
{"formula": "Ba4Bi2O", "space_group": "I4mm", "property": "surface energy and band edges", "of": {"face": "(1 0 3)", "terminations": ["Bi, with 2 Ba at 1.66 Å beneath it as cut", "Ba, with O at 0.23 Å beneath it as cut"]}, "method": {"name": "r²SCAN+rVV10 on a slab, with HSE06 for the band edges that are marked so", "program": "dft", "known_error": "In our tests on ten faces, ionisation energies were on average 0.4 eV off in HSE06 and 0.8 in r²SCAN, and up to 1.1 and 1.7 too low (MgO), and seven faces' affinities 0.3 and 0.4 eV off on average, and up to 0.9 and 1.2; the surface energy is untested."}, "notes": ["Those differ slightly, which adds to the error of any difference between the runs, and can by itself fail a check.", "The band edges are the crystal's own, and leave out the face's states in the gap, which either side may hold.", "The cut breaks 12.4 Ba–Bi (3.45 to 3.80 Å) and 1.6 Ba–O (2.65 Å) bonds per nm², for the two new faces together.", "The slab's two sides differ, so its energy and stress are their means, and any pair of numbers is in the order of the terminations.", "The slab is bare and stoichiometric. A learned potential (PET-OMat) chose its cut and starting positions, from which r²SCAN+rVV10 relaxed it, with its middle held. A reconstruction may have been missed.", "The remaining notes are on the crystal's structure and ground state.", "The ground state's two gaps alone don't show whether spin–orbit coupling has inverted the bands.", "Without spin–orbit coupling, the gap in r²SCAN+rVV10 of a compound of Pb, Bi or Po can be far wider than the real one, as it is in PbTe and Bi₂Te₃.", "With spin–orbit coupling a gap in r²SCAN+rVV10 is usually too narrow, unless the bands are inverted, so it needn't be nearer the real one than the gap without."], "caution": "Some of these results are doubtful; see the notes after them.", "structure": {"cell": {"a": 5.26, "c": 18.766}, "sites": [["Ba", "2a", 0, 0, 0], ["Ba", "2a", 0, 0, 0.3436], ["Ba", "4b", 0, 0.5, 0.1632], ["Bi", "2a", 0, 0, 0.5276], ["Bi", "2a", 0, 0, 0.8023], ["O", "2a", 0, 0, 0.144]], "relaxed_in": "r²SCAN+rVV10", "starting_structure": "a calculated one from the Materials Project", "slab": {"atoms": 42, "thickness_A": 24.2, "surface_cell": {"a": 5.26, "b": 12.54, "gamma": 102.1}}}, "values": {"mean_surface_energy_J_per_m2": 0.77, "ionisation_energy_eV": [4.14, 2.97], "electron_affinity_eV": [3.29, 2.11], "ionisation_energy_hse06_eV": [4.32, 2.95], "electron_affinity_hse06_eV": [3.25, 1.88], "filled_surface_states_above_valence_top_eV": 0.34, "empty_surface_states_below_conduction_bottom_eV": 0.42, "mean_tensile_surface_stress_averaged_over_directions_N_per_m": 0.2, "outer_atoms_move_out_from_slab_middle_A": [{"Bi": -0.14}, {"Ba": 0.12}]}, "ground_state": {"method": "r²SCAN+rVV10", "program": "dft", "energy_above_hull_meV_per_atom": 0, "magnetic_order": "none"}, "notes_on_the_results": {"notes": ["The slab has a gap of at most 0.2 eV, because its faces have states of their own or charge passes between them. Moments or a larger reconstruction could widen the gap and lower the energy.", "The values leave out spin–orbit coupling, which takes the crystal's gap from 0.86 to 0.34 eV, and can move both band edges. If it inverts the bands, the real face may have states that cross the gap.", "Another cut of this face, which the learned potential puts about as low or lower, wasn't calculated to the end or failed a check."]}, "run_times": {"this_property": ["The learned potential PET-OMat, first guess at the structure, which DFT may not use (7 atoms): 7 s on 4 vCPUs (Intel Xeon).", "The learned potential PET-OMat, screening and relaxations of candidate slabs, 5 runs (at most 128 atoms): from 43 s (1 face) to 2.2 min (13 faces) on 16 vCPUs (AMD EPYC), summing to 5.6 min.", "r²SCAN+rVV10 single point, 25 runs: from 11 s (14 atoms, 81 k-points) to 13 min (84 atoms, 30 k-points, cell with vacuum) on 16 vCPUs (AMD EPYC), summing to 50 min.", "r²SCAN+rVV10 single point, 6 runs: from 14 s (7 atoms, 144 k-points) to 54 s (7 atoms, 120 k-points) on 4 vCPUs, summing to 3.3 min.", "r²SCAN+rVV10 single point (21 atoms, 121 k-points, cell with vacuum): 75 s on 16 vCPUs (AMD EPYC).", "r²SCAN+rVV10 relaxation in a fixed cell, 7 runs (cell with vacuum): from 32 s (28 atoms, 9 k-points, 5 steps) to 2.7 min (42 atoms, 21 k-points, 7 steps) on 16 vCPUs (AMD EPYC), summing to 11 min.", "r²SCAN+rVV10 single point with band energies, 3 runs (cell with vacuum): from 1.8 min (42 atoms, 12 k-points, bands at 17 k-points) to 5.5 min (84 atoms, 6 k-points, bands at 12 k-points) on 16 vCPUs (AMD EPYC), summing to 12 min.", "r²SCAN+rVV10 single point with band energies, 2 runs (7 atoms, bands at 1 k-point): 12 s (64 k-points) and 15 s (75 k-points) on 4 vCPUs.", "HSE06 single point with band energies (7 atoms, 75 k-points, bands at 1 k-point): 18 s on 16 vCPUs (AMD EPYC).", "HSE06 single point, 2 runs (28 atoms, cell with vacuum): 16 min (6 k-points) and 39 min (8 k-points) on 16 vCPUs (AMD EPYC).", "HSE06 single point (56 atoms, 4 k-points, cell with vacuum): 43 min on 32 vCPUs (AMD EPYC).", "Together these used 59 vCPU-hours.", "These runs were for 7 cuts of its faces together."]}}